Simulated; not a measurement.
{"reaction": "NCl3 → NCl2 + Cl", "what": "Loss of Cl from nitrogen trichloride as a radical, in the gas", "about": "Each species is calculated as one uncharged molecule in vacuum, in its lowest form found, whatever its form in a real solid, liquid or vapour. Molecules are chosen to fill series, and some have never been made.", "series": ["Loss of Cl from MCl3 as a radical, in the gas", "Loss of X from NX3 as a radical, in the gas", "Loss of Cl from NCl2Z as a radical, in the gas", "Loss of Cl from NClZ2 as a radical, in the gas", "Loss of Cl from NClₙF₃₋ₙ as a radical, in the gas", "Loss of Cl from NClₙH₃₋ₙ as a radical, in the gas", "Loss of Cl from NClₙ as a radical, in the gas"], "method": {"program": "The DFT code, in Gaussian basis sets, with all electrons and scalar relativity (X2C).", "structures": "Shapes, conformers and spins were searched with the learned potential OrbMol-v2. The lowest few of each spin were then relaxed in PBE0-D3(BJ), which also gave the harmonic vibrations. That used x2c-TZVPPall on C and H, and the energies' basis on other atoms.", "energies": "Single points on those structures, each with a search for lower electronic states, in x2c-TZVPPall (quadruple zeta from K on) with added diffuse functions, and with no counterpoise correction. Open shells are unrestricted, and so is a singlet where that lowers it. Each species has the spin that is lowest in ωB97M-V, which is the main method. ωB97M(2) is a double hybrid.", "CCSD(T)": "On restricted Hartree–Fock orbitals, in x2c-TZVPPall, plus MP2's change on going to x2c-QZVPPall with added diffuse functions. Hf to Hg instead have cc-pwCVTZ-PP and cc-pwCVQZ-PP, with core potentials. The valence is correlated, with any shells just under it, and the rest is frozen. It isn't extrapolated to a complete basis.", "thermal_terms": "An ideal gas at 1 bar, of rigid rotors with PBE0-D3(BJ)'s unscaled harmonic vibrations. The entropy of modes under about 100 cm⁻¹ is damped by Grimme's formula. Only one conformer counts, so entropies and free energies of floppy molecules are rough. All the methods share these terms, and the spin–orbit shift.", "charges_and_bond_orders": "Intrinsic charges and spin populations come from the DFT code's own form of intrinsic atomic orbitals, and bond orders are Wiberg–Mayer indices in similar orbitals.", "spin_orbit_coupling": "Only degenerate radicals' first-order lowering is counted, from their PBE0 orbitals, or for a free atom from the DFT code's built-in PBE atom."}, "check_against_measurements": "This reaction counts as unchecked, as the check had too few cases like it. On 36 measured main-group bond enthalpies (nearly all to H, halogens or alkyls, and none of them to Ga or In), ωB97M-V is off by a mean of 10 kJ/mol (3.1%), and passes the marks that were set beforehand.", "check_of_the_search": "Of 139 random reactions that were searched again, with 2.5 times the effort and other random starts, 0 of 263 species and 2 of 32 saddles came out over 4 kJ/mol lower. The largest fall in a barrier was 41 kJ/mol (13%). The reaction enthalpies moved by a mean of 0.1 kJ/mol (0.04%). That leaves out 1 whose repeat hadn't ended.", "products_less_reactants": {"enthalpy_at_298_K_kJ_per_mol": {"ωB97M-V": 146.8, "PBE0-D3(BJ)": 135.3, "r²SCAN-D4": 129.8, "ωB97M(2)": 146.4, "CCSD(T)": 143.5}, "agreement": "The 5 values agree on its sign. They span 17 kJ/mol, or 12% of ωB97M-V's.", "its_parts_kJ_per_mol": {"ωB97M-V electronic energy": 153.5, "spin–orbit shift": -3.7, "PBE0-D3(BJ) zero-point energy": -6.4, "heating to 298 K": 3.4}, "PBE0-D3(BJ)_entropy_at_298_K_J_per_mol_K": 141, "ωB97M-V_Gibbs_energy_at_1_bar_kJ_per_mol": {"298 K": 105, "500 K": 76, "700 K": 48}, "D3(BJ)_dispersion's_part_of_PBE0's_value_kJ_per_mol": 5.4}, "the_broken_bond_in_PBE0-D3(BJ)": {"ligand": "Cl", "distances_Å": {"N–Cl": 1.745}, "bond_order": 0.98, "relaxed_force_constant_N_per_m": 237, "ligand's_intrinsic_charge_e": 0.1, "ligand's_Bader_charge_e": 0.09, "electronic_energy_to_part_the_unrelaxed_fragments_kJ_per_mol": 150, "their_relaxation_afterwards_kJ_per_mol": {"the rest": -8, "the ligand": 0}}, "ceilings_on_the_rate": {"method": "A rough ceiling, as no path was searched: the equilibrium constant, times the rate at which the two products would rejoin if every collision of hard spheres 5 Å across did so, and at most kT/h. A barrier to rejoining, a change of spin or the need to line up makes the real rate lower, perhaps by powers of ten. It's the forward rate alone, in the high-pressure limit, so a small molecule at a reactor's pressure can be far slower, and a surface far faster. The rates aren't checked against measurements, and an error of 10 kJ/mol changes one 8-fold at 300 °C. The methods share their entropies, whose error can be tenfold too, and isn't in the spread.", "200 °C": {"log10_of_the_rate_per_s": {"ωB97M-V": 1.0, "PBE0-D3(BJ)": 2.3, "r²SCAN-D4": 2.9, "ωB97M(2)": 1.1, "CCSD(T)": 1.4}, "spread_across_methods_in_powers_of_ten": 1.9, "in_ωB97M-V": {"set_by": "the products' parting", "ΔH_kJ_per_mol": 147, "log10_of_the_prefactor_of_exp(−ΔH/RT)_per_s": 17.3}}, "300 °C": {"log10_of_the_rate_per_s": {"ωB97M-V": 3.8, "PBE0-D3(BJ)": 4.9, "r²SCAN-D4": 5.4, "ωB97M(2)": 3.9, "CCSD(T)": 4.1}, "spread_across_methods_in_powers_of_ten": 1.5, "in_ωB97M-V": {"set_by": "the products' parting", "ΔH_kJ_per_mol": 147, "log10_of_the_prefactor_of_exp(−ΔH/RT)_per_s": 17.2}}, "400 °C": {"log10_of_the_rate_per_s": {"ωB97M-V": 5.8, "PBE0-D3(BJ)": 6.7, "r²SCAN-D4": 7.1, "ωB97M(2)": 5.8, "CCSD(T)": 6.0}, "spread_across_methods_in_powers_of_ten": 1.3, "in_ωB97M-V": {"set_by": "the products' parting", "ΔH_kJ_per_mol": 147, "log10_of_the_prefactor_of_exp(−ΔH/RT)_per_s": 17.2}}}, "species": [{"species": "NCl3", "name": "nitrogen trichloride", "formula": "Cl3N", "spin": "singlet", "starts_relaxed": {"by the learned potential": 16, "by DFT, until clearly higher": 3}, "in_PBE0-D3(BJ)": {"bonds_to_the_centre": [{"ligand": "Cl", "count": 3, "distances_Å": {"N–Cl": 1.745}, "bond_order": 0.98, "relaxed_force_constant_N_per_m": 237, "ligand's_intrinsic_charge_e": 0.1}], "angles_degrees": {"Cl–N–Cl": [108]}, "centre's_charge_e": {"intrinsic": -0.28, "Bader": -0.26}, "dipole_moment_D": 0.38, "highest_filled_level_eV": -8.14, "orbital_gap_eV": 5.02, "zero_point_energy_kJ_per_mol": 16.9, "entropy_at_298_K_J_per_mol_K": 296, "strongest_harmonic_infrared_bands_[cm⁻¹,km/mol]": [[687, 139]], "atoms_Å": "N 0.000 0.000 0.000; Cl 1.319 -0.884 -0.724; Cl 0.471 1.676 0.121; Cl -0.244 -0.614 1.615"}}, {"species": "NCl2", "name": "nitrogen dichloride", "formula": "Cl2N", "spin": "doublet", "⟨S²⟩_in_ωB97M-V": 0.756, "starts_relaxed": {"by the learned potential": 8, "by DFT, until clearly higher": 3}, "in_PBE0-D3(BJ)": {"bonds_to_the_centre": [{"ligand": "Cl", "count": 2, "distances_Å": {"N–Cl": 1.685}, "bond_order": 1.19, "relaxed_force_constant_N_per_m": 298, "ligand's_intrinsic_charge_e": 0.16}], "angles_degrees": {"Cl–N–Cl": [111]}, "centre's_charge_e": {"intrinsic": -0.32, "Bader": -0.24}, "centre's_intrinsic_spin_population": 0.78, "dipole_moment_D": 0.69, "highest_filled_level_eV": -7.92, "orbital_gap_eV": 4.36, "zero_point_energy_kJ_per_mol": 10.6, "entropy_at_298_K_J_per_mol_K": 271, "strongest_harmonic_infrared_bands_[cm⁻¹,km/mol]": [[709, 3], [728, 166]], "atoms_Å": "N 0.000 0.000 0.000; Cl -0.386 0.531 1.552; Cl 1.413 -0.917 0.009"}}, {"species": "Cl", "name": "chlorine atom", "formula": "Cl", "smiles": "[Cl]", "spin": "doublet", "⟨S²⟩_in_ωB97M-V": 0.752}], "run_times": ["search over shapes, conformers and spins, with the learned potential OrbMol-v2, 2 runs (3 to 4 atoms): 11 to 22 s each on 4 vCPUs (AMD EPYC).", "PBE0-D3(BJ) relaxations and vibrations, in the DFT code, 3 runs (1 to 4 atoms): 5 to 63 s each on 4 vCPUs (AMD EPYC, Intel Xeon).", "single points in four functionals, with PBE0's charges and bond orders, in the DFT code, 3 runs (1 to 4 atoms): 7 to 27 s each on 4 vCPUs (AMD EPYC, Intel Xeon).", "CCSD(T) in a triple-zeta basis, and MP2 in a quadruple-zeta one, in the DFT code (4 atoms): 15 s on 8 vCPUs (AMD EPYC).", "CCSD(T) in a triple-zeta basis, and MP2 in a quadruple-zeta one, in the DFT code, 2 runs (1 to 3 atoms): 4 to 16 s each on 4 vCPUs (AMD EPYC).", "PBE0-D3(BJ) single points of the two unrelaxed fragments, in the DFT code (3 atoms): 8 s on 4 vCPUs (AMD EPYC)."]}